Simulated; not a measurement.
{"formula": "Ba2BiTaS6", "space_group": "C2/m", "property": "lattice thermal conductivity", "of": {"temperature_K": 300}, "method": {"name": "harmonic phonons by finite displacements in r²SCAN+rVV10", "program": "Our DFT code for the forces and phonopy 4.13 for the interpolation, with our own scripts for the force constants and sums", "known_error": "In our tests of r²SCAN, 11 of 136 crystals with a measured structure had an imaginary mode, and in 7 crystals whose lowest mode was at 20i to 73i cm⁻¹, VASP's lay within 9 cm⁻¹ of it."}, "notes": ["The vibrations are calculated without spin–orbit coupling, which can shift them with such heavy atoms.", "The remaining notes are on the crystal's structure and ground state.", "Without spin–orbit coupling, the gap in r²SCAN+rVV10 of a compound of Pb, Bi or Po can be far wider than the real one, as it is in PbTe and Bi₂Te₃.", "With spin–orbit coupling a gap in r²SCAN+rVV10 is usually too narrow, so it needn't be nearer the real one than the gap without."], "structure": {"cell": {"a": 12.243, "b": 7.054, "c": 7.321, "beta": 125.02}, "sites": [["Ba", "4i", 0.2472, 0, 0.7376], ["Bi", "2a", 0, 0, 0], ["Ta", "2d", 0, 0.5, 0.5], ["S", "4i", 0.2672, 0, 0.1805], ["S", "8j", 0.0498, 0.2592, 0.3184]], "relaxed_in": "r²SCAN+rVV10", "starting_structure": "a calculated one from the Open Quantum Materials Database"}, "values": {"conductivity_W_per_m_K": null}, "ground_state": {"method": "r²SCAN+rVV10", "program": "our DFT code", "energy_above_hull_meV_per_atom": 82, "magnetic_order": "none"}, "notes_on_the_results": {"notes": ["No conductivity was calculated, since the Boltzmann equation needs every phonon to be real.", "There are imaginary modes at 6 of the 6 wavevectors that were calculated. The lowest calculated mode is 66i cm⁻¹ at Γ. It has 68% of its kinetic energy on S, 21% on Bi and 11% on Ta, and moves the atoms mostly along b. S moves furthest. So the crystal would distort at 0 K, unless zero-point motion prevents it. Heat can make such a structure stable, which harmonic phonons can't show."]}, "run_times": {"this_property": ["Our DFT code, r²SCAN+rVV10 single point (10 atoms, 128 k-points): 20 s on 4 vCPUs (Intel Xeon).", "Our DFT code, r²SCAN+rVV10 single point, 84 runs: from 6 s (10 atoms, 128 k-points) to 39 s (20 atoms, 64 k-points) on 16 vCPUs, summing to 26 min.", "Our DFT code, r²SCAN DFPT permittivity and Born charges with their ground state (10 atoms, 108 k-points, 7×7×7 k-mesh for the density and further k-points of its own for the field's response): 3.8 min on 16 vCPUs (Intel Xeon).", "phonopy, phonon spectrum and thermal properties from given force constants (10 atoms): 3 s on 4 vCPUs (AMD EPYC).", "phonopy, phonon density of states from given force constants (10 atoms): 2 s on 4 vCPUs (AMD EPYC).", "Together these used 8.1 vCPU-hours."]}}